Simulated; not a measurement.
{"formula": "Ti2Ni2AlSb", "space_group": "I-42d", "property": "elastic stiffness", "method": {"name": "r²SCAN, from the stresses under strains of about 1% with the atoms relaxed, at 0 K", "program": "dft", "known_error": "In our tests of r²SCAN on semiconductors and insulators without moments, the bulk modulus was typically 6% from the measured one (167 crystals), and the shear modulus 4%, mostly too high (57)."}, "notes": ["The constants are the independent ones, in Voigt's notation, with x along a and y in the plane of a and b.", "The first three moduli are a polycrystal's, as Hill's means of Reuss's and Voigt's bounds, and they give the sound speeds and the Debye temperature. The hydrostatic bulk modulus is a single crystal's, in the limit of zero pressure. The minimum conductivity is Cahill's estimate of what vibrations alone would carry in the same solid fully disordered, at high temperature, and isn't the crystal's.", "An elastically stable crystal can still have unstable vibrations.", "The values leave out spin–orbit coupling.", "The remaining notes are on the crystal's structure and ground state.", "In an intermetallic compound, boride, carbide or silicide of a transition metal, the gap in r²SCAN can be too wide as well as too narrow."], "structure": {"cell": {"a": 5.797, "c": 11.597}, "sites": [["Ti", "8c", 0, 0, 0.2432], ["Ni", "8d", 0.2422, 0.25, 0.125], ["Al", "4a", 0, 0, 0], ["Sb", "4b", 0, 0, 0.5]], "relaxed_in": "r²SCAN", "starting_structure": "a calculated one from the Open Quantum Materials Database"}, "values": {"bulk_modulus_GPa": 139, "shear_modulus_GPa": 83.4, "young_modulus_GPa": 209, "poisson_ratio": 0.25, "elastically_stable": true, "elastic_constants_GPa": {"C11": 254, "C12": 84.0, "C13": 82.0, "C33": 248, "C44": 82.6, "C66": 82.3}, "density_g_per_cm3": 6.17, "hydrostatic_bulk_modulus_GPa": 139, "bulk_modulus_bounds_GPa": [139, 139], "shear_modulus_bounds_GPa": [83.4, 83.4], "universal_anisotropy_index": 0.0, "bulk_over_shear_modulus": 1.67, "young_moduli_along_x_y_z_GPa": [213, 213, 208], "linear_compressibilities_along_x_y_z_per_TPa": [2.35, 2.35, 2.48], "longitudinal_sound_speed_km_per_s": 6.37, "transverse_sound_speed_km_per_s": 3.68, "mean_sound_speed_km_per_s": 4.08, "debye_temperature_K": 480, "minimum_lattice_thermal_conductivity_W_per_m_K": 1.2}, "ground_state": {"method": "r²SCAN", "program": "dft", "energy_above_hull_meV_per_atom": 0, "magnetic_order": "none"}, "run_times": {"this_property": ["r²SCAN relaxation in a fixed cell for the elastic constants, 4 runs (12 atoms, 245 k-points, 4 steps): 15 to 44 s each on 16 vCPUs, summing to 1.8 min."]}}